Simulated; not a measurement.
{"material": "amorphous SiO₂/largely crystalline HfO₂ with an oxide layer of Zr", "family": "dipole layers between amorphous silica and largely crystalline hafnia", "design": {"dopant": "Zr", "codopant": null, "share": 50}, "added_cations_1e14_per_cm2": {"Zr": 7.26}, "method": "Learned potentials made this structure. NEP89 quenched the two films, and PET-MAD relaxed them, and then, with every mass set to 25 u, melted the middle of the stack at 5000 K, held it at 3200 K for 4.5 ps, cooled it to 1400 K in 9 ps and then to 100 K, and relaxed it. r²SCAN at 500 eV (PAW, Γ point, dipole correction) then relaxed it for up to 12 steps, towards 0.12 eV/Å. Atoms tagged 0 stayed where the potentials put them, and those tagged 2 moved as one body. The undoped stacks' and crystalline oxides' values were calculated beforehand in the DFT code, with the same PAW files. A threshold shift is the vacuum step of a blank, which is the same stack with a layer of HfO₂, less this stack's.", "check_against_measurements": "This method missed its check: for six elements, differences between mean shifts were 0.32 V off, where 0.25 was allowed and predicting no change gives 0.44. That supports a large change's direction, and not its size. The other quantities are unchecked. No measured shift was compared for Zr.", "limits": "There is no silicon channel, gate metal or fixed charge, and the layer was put at the interface by hand. The potentials have no explicit long-range electrostatics. PET-MAD's energies favour large dipoles more than r²SCAN's do, so it probably exaggerates differences between layers. The slab's free faces can set its gap. The melt's height is fixed by an assumed volume for each oxide, which the added thickness mostly repeats.", "note": "This is one small glass. Its step scatters from glass to glass by 0.6 to 1.2 V, depending on the layer, so only the mean of many is a prediction. A state's shares are as the DFT code divides it among the atoms, and another division would give other shares.", "zero_of_the_shifts": "The blank only adds HfO₂ to HfO₂, which should shift nothing, yet its vacuum step lies 0.26 ± 0.05 V from that of the stack with no layer, for an unknown cause. So the zero of these shifts is unsure by about that much, and those from the blank were mostly more negative than the measured ones. This layer's mean shift is negative from the blank and positive from the stack with no layer, so the calculation doesn't show which way it moves a threshold.", "threshold_shift_of_all_cells_V": {"mean": -0.075, "standard_error": 0.065, "cells": 125, "mean_from_the_stack_with_no_layer": 0.199}, "r2SCAN": {"vacuum_step_hafnia_less_silica_eV": -1.472, "slab_gap_eV": 4.407, "highest_filled_state_shares": {"O": 0.94, "Si": 0.01, "Hf": 0.02, "Zr": 0.02}, "lowest_empty_state_shares": {"O": 0.3, "Si": 0.01, "Hf": 0.07, "Zr": 0.61}, "threshold_shift_V": 0.456, "largest_force_left_eV_per_angstrom": 0.088, "dopants": {"Zr": {"effective_coordination_number": 5.59, "oxygen_bond_angstrom": 2.097, "share_of_its_oxygens_on_Si": 0.38, "share_of_its_oxygens_on_Hf": 0.65}}, "Si_O_Si_bridges": 41, "oxygens_on_one_Si": 14, "O_O_bonds": 0}, "structure_from_the_learned_potentials": {"cell_angstrom": [10.5, 10.5, 29.0], "elements": "O Si O O O Si Si Si Si O O Si O O O O Si O O O O O O Si O Si O O O O O Si O O O O Si O O Si O O Si O Si Si O O O Si Si Si Si O Si Si O Si O O O Si Si O O O O O O O O O O Hf O O O Hf Hf Hf O O O Hf O O O O Hf Hf Hf Hf O Hf Hf O O O O O Hf Hf O O O Hf Hf Hf O O O O O O O Hf O O O O O O O Hf O O Hf Hf Hf O O Hf O O O O Hf O O O O O O Hf O Zr Zr O O O Zr O O Zr O O O Zr O Zr O Zr O O Zr O O O", "tags": "100111011111110000011000110101110111101010111000010100011101000001110001222211122121211111112122112221212221222211121112211212122111221122112212111111111111111111111111", "positions_angstrom": [[4.622, 10.072, 12.248], [4.524, 10.298, 5.764], [1.972, 4.996, 6.31], [9.185, 5.634, 16.516], [4.886, 6.334, 9.341], [3.744, 3.461, 11.981], [3.104, 3.962, 6.88], [3.46, 0.324, 11.423], [4.87, 9.473, 13.739], [1.012, 8.829, 9.996], [0.298, 6.37, 13.315], [0.729, 9.826, 11.264], [3.507, 1.899, 11.65], [8.509, 2.526, 10.334], [4.598, 0.019, 7.402], [3.506, 0.895, 5.1], [0.924, 6.164, 6.775], [7.426, 4.479, 6.157], [9.435, 8.549, 8.474], [2.104, 10.169, 12.004], [1.87, 1.396, 15.698], [1.912, 10.171, 6.705], [0.801, 6.593, 8.344], [9.848, 1.529, 6.108], [8.516, 7.527, 15.007], [8.312, 6.67, 10.88], [3.828, 8.836, 5.54], [7.122, 2.07, 14.124], [4.62, 3.964, 6.213], [2.318, 4.114, 12.386], [8.001, 5.083, 10.948], [0.072, 7.716, 9.27], [3.237, 8.404, 8.058], [4.696, 3.594, 13.281], [7.314, 7.326, 9.804], [5.474, 7.361, 11.652], [9.219, 4.197, 15.688], [7.57, 10.186, 7.357], [9.239, 0.537, 14.67], [2.565, 8.672, 6.584], [0.094, 0.777, 10.824], [9.697, 3.078, 6.514], [8.585, 1.686, 13.628], [5.368, 8.919, 9.436], [5.73, 7.489, 10.045], [2.15, 1.126, 5.983], [9.974, 0.565, 7.421], [9.91, 5.659, 6.391], [6.497, 2.114, 6.744], [4.714, 4.741, 9.196], [7.138, 0.727, 6.173], [8.992, 1.07, 10.81], [8.919, 4.444, 6.863], [8.658, 4.427, 8.481], [4.135, 9.626, 8.686], [8.957, 4.062, 10.066], [3.476, 0.071, 9.813], [6.451, 7.426, 12.937], [6.092, 4.233, 8.359], [10.212, 9.122, 12.288], [2.488, 2.455, 6.879], [8.942, 10.105, 8.239], [6.124, 3.7, 6.816], [1.508, 7.546, 6.101], [8.492, 1.073, 5.328], [10.399, 4.235, 10.766], [8.435, 0.048, 9.707], [9.826, 6.92, 10.459], [3.309, 4.565, 8.345], [6.03, 0.002, 5.228], [0.724, 1.404, 5.251], [4.492, 4.091, 10.661], [3.666, 2.755, 22.082], [5.416, 3.872, 22.363], [0.169, 5.282, 21.881], [5.409, 5.242, 23.832], [1.968, 6.889, 16.074], [7.133, 0.355, 19.773], [7.167, 5.496, 19.74], [7.169, 1.289, 23.472], [7.167, 0.032, 21.89], [8.907, 6.664, 20.052], [1.915, 10.492, 23.844], [0.112, 6.713, 15.231], [7.163, 8.006, 22.073], [5.35, 1.47, 19.938], [1.954, 9.368, 19.825], [3.559, 4.186, 18.322], [1.861, 8.038, 18.102], [3.692, 0.259, 19.754], [0.18, 5.584, 19.759], [1.878, 2.929, 18.737], [3.654, 5.282, 21.881], [4.05, 6.859, 15.723], [8.92, 3.87, 22.366], [8.913, 5.245, 23.833], [8.982, 1.382, 19.938], [5.435, 4.18, 20.186], [8.921, 10.493, 23.842], [5.416, 10.493, 23.846], [5.414, 9.123, 22.373], [3.7, 5.586, 19.739], [3.663, 0.031, 21.889], [5.202, 5.2, 15.994], [0.168, 2.755, 22.084], [3.66, 6.534, 23.466], [1.917, 3.873, 22.369], [0.201, 0.259, 19.728], [0.168, 0.033, 21.885], [0.162, 8.007, 22.076], [5.42, 2.435, 23.892], [1.909, 7.686, 23.896], [0.235, 4.136, 18.376], [5.443, 6.702, 19.813], [1.888, 1.435, 20.14], [3.668, 1.286, 23.472], [7.314, 6.91, 18.063], [5.672, 7.837, 16.362], [1.966, 6.654, 19.765], [1.919, 2.435, 23.9], [5.414, 7.683, 23.894], [9.173, 2.803, 16.449], [8.998, 9.377, 20.277], [7.161, 6.536, 23.462], [8.858, 4.144, 20.183], [7.159, 5.281, 21.877], [5.551, 8.233, 18.406], [8.914, 9.123, 22.369], [0.168, 1.284, 23.473], [0.093, 7.075, 18.169], [7.121, 4.214, 18.162], [8.894, 8.164, 18.677], [7.17, 2.756, 22.079], [8.91, 7.685, 23.893], [3.459, 1.679, 18.211], [1.912, 4.186, 20.308], [1.912, 9.123, 22.37], [3.662, 8.006, 22.082], [0.106, 4.518, 14.905], [4.006, 8.167, 14.178], [1.913, 5.243, 23.843], [8.918, 2.436, 23.899], [10.258, 9.608, 18.007], [0.162, 6.537, 23.466], [0.34, 1.56, 18.082], [0.414, 4.43, 12.725], [7.158, 6.301, 15.96], [8.383, 0.686, 12.293], [2.084, 9.66, 16.831], [3.726, 7.141, 17.926], [0.393, 0.216, 16.237], [5.046, 2.385, 16.364], [0.066, 8.907, 15.118], [5.406, 2.906, 18.407], [8.001, 7.374, 12.342], [4.692, 0.115, 14.833], [7.709, 4.45, 15.025], [3.596, 0.633, 16.391], [6.481, 8.959, 13.587], [5.846, 3.435, 14.842], [9.606, 2.849, 13.226], [8.887, 2.864, 18.484], [5.392, 9.409, 20.241], [7.261, 9.435, 18.342], [9.002, 9.144, 13.797], [4.336, 9.853, 17.987], [7.151, 1.723, 18.255], [6.127, 6.365, 14.057]]}, "structure_after_r2SCAN": {"cell_angstrom": [10.5, 10.5, 29.0], "elements": "O Si O O O Si Si Si Si O O Si O O O O Si O O O O O O Si O Si O O O O O Si O O O O Si O O Si O O Si O Si Si O O O Si Si Si Si O Si Si O Si O O O Si Si O O O O O O O O O O Hf O O O Hf Hf Hf O O O Hf O O O O Hf Hf Hf Hf O Hf Hf O O O O O Hf Hf O O O Hf Hf Hf O O O O O O O Hf O O O O O O O Hf O O Hf Hf Hf O O Hf O O O O Hf O O O O O O Hf O Zr Zr O O O Zr O O Zr O O O Zr O Zr O Zr O O Zr O O O", "tags": "100111011111110000011000110101110111101010111000010100011101000001110001222211122121211111112122112221212221222211121112211212122111221122112212111111111111111111111111", "positions_angstrom": [[4.75, 10.193, 12.132], [4.524, 10.298, 5.764], [1.972, 4.996, 6.31], [9.439, 5.734, 16.36], [4.877, 6.35, 9.322], [3.844, 3.504, 11.941], [3.104, 3.962, 6.88], [3.509, 0.385, 11.381], [5.083, 9.643, 13.618], [1.079, 8.814, 9.944], [0.483, 6.518, 13.191], [0.822, 9.824, 11.199], [3.493, 1.954, 11.654], [8.616, 2.521, 10.303], [4.598, 0.019, 7.402], [3.506, 0.895, 5.1], [0.924, 6.164, 6.775], [7.426, 4.479, 6.157], [9.435, 8.549, 8.474], [2.186, 10.162, 11.973], [2.168, 1.539, 15.477], [1.912, 10.171, 6.705], [0.801, 6.593, 8.344], [9.848, 1.529, 6.108], [8.69, 7.659, 14.918], [8.339, 6.633, 10.841], [3.828, 8.836, 5.54], [7.347, 2.185, 14.065], [4.62, 3.964, 6.213], [2.467, 4.263, 12.302], [8.072, 5.042, 10.947], [0.087, 7.724, 9.257], [3.237, 8.404, 8.058], [4.831, 3.654, 13.209], [7.329, 7.268, 9.763], [5.517, 7.415, 11.618], [9.472, 4.336, 15.473], [7.57, 10.186, 7.357], [9.49, 0.659, 14.606], [2.565, 8.672, 6.584], [0.204, 0.771, 10.726], [9.697, 3.078, 6.514], [8.81, 1.795, 13.581], [5.391, 8.928, 9.406], [5.751, 7.494, 10.006], [2.15, 1.126, 5.983], [9.974, 0.565, 7.421], [9.91, 5.659, 6.391], [6.497, 2.114, 6.744], [4.727, 4.756, 9.168], [7.138, 0.727, 6.173], [9.106, 1.073, 10.771], [8.919, 4.444, 6.863], [8.658, 4.427, 8.481], [4.135, 9.626, 8.686], [9.035, 4.058, 10.036], [3.494, 0.12, 9.778], [6.529, 7.498, 12.87], [6.092, 4.233, 8.359], [10.27, 9.129, 12.191], [2.488, 2.455, 6.879], [8.942, 10.105, 8.239], [6.124, 3.7, 6.816], [1.508, 7.546, 6.101], [8.492, 1.073, 5.328], [10.501, 4.283, 10.655], [8.47, 0.041, 9.721], [9.849, 6.922, 10.439], [3.309, 4.565, 8.345], [6.03, 0.002, 5.228], [0.724, 1.404, 5.251], [4.597, 4.074, 10.616], [3.977, 2.954, 21.864], [5.727, 4.071, 22.145], [0.48, 5.481, 21.664], [5.72, 5.442, 23.614], [2.246, 7.024, 15.903], [7.431, 0.548, 19.556], [7.466, 5.681, 19.54], [7.48, 1.488, 23.255], [7.477, 0.231, 21.673], [9.216, 6.859, 19.859], [2.226, 10.692, 23.627], [0.363, 6.861, 15.107], [7.474, 8.205, 21.856], [5.642, 1.663, 19.734], [2.261, 9.56, 19.618], [3.84, 4.365, 18.123], [2.14, 8.191, 17.878], [3.985, 0.446, 19.549], [0.471, 5.76, 19.539], [2.173, 3.108, 18.527], [3.965, 5.482, 21.664], [4.365, 6.969, 15.555], [9.23, 4.07, 22.148], [9.223, 5.444, 23.615], [9.29, 1.57, 19.711], [5.741, 4.374, 19.97], [9.232, 10.692, 23.625], [5.727, 10.693, 23.628], [5.724, 9.323, 22.155], [3.985, 5.78, 19.521], [3.974, 0.23, 21.671], [5.522, 5.288, 15.975], [0.479, 2.955, 21.866], [3.97, 6.733, 23.249], [2.227, 4.072, 22.152], [0.509, 0.441, 19.517], [0.478, 0.232, 21.667], [0.473, 8.206, 21.859], [5.731, 2.635, 23.675], [2.219, 7.885, 23.679], [0.526, 4.302, 18.163], [5.733, 6.887, 19.622], [2.177, 1.638, 19.943], [3.978, 1.485, 23.255], [7.611, 7.091, 17.91], [5.961, 7.97, 16.209], [2.244, 6.845, 19.551], [2.23, 2.634, 23.682], [5.725, 7.882, 23.677], [9.399, 2.947, 16.239], [9.313, 9.567, 20.063], [7.472, 6.735, 23.244], [9.159, 4.335, 19.967], [7.47, 5.481, 21.66], [5.84, 8.421, 18.224], [9.225, 9.323, 22.151], [0.479, 1.484, 23.255], [0.37, 7.223, 17.931], [7.426, 4.419, 17.937], [9.197, 8.346, 18.478], [7.481, 2.956, 21.861], [9.22, 7.885, 23.676], [3.742, 1.853, 18.015], [2.208, 4.383, 20.089], [2.223, 9.323, 22.152], [3.972, 8.206, 21.865], [0.391, 4.642, 14.756], [4.198, 8.381, 14.111], [2.224, 5.443, 23.626], [9.228, 2.635, 23.682], [10.588, 9.757, 17.817], [0.473, 6.737, 23.249], [0.652, 1.719, 17.855], [0.567, 4.58, 12.59], [7.41, 6.383, 15.897], [8.565, 0.743, 12.291], [2.393, 9.816, 16.621], [4.014, 7.309, 17.744], [0.697, 0.363, 16.05], [5.333, 2.537, 16.206], [0.274, 9.011, 14.995], [5.698, 3.094, 18.21], [8.058, 7.315, 12.303], [5.036, 0.323, 14.676], [7.979, 4.634, 14.783], [3.89, 0.804, 16.205], [6.657, 9.056, 13.438], [6.094, 3.594, 14.692], [9.796, 2.966, 13.139], [9.183, 3.045, 18.27], [5.7, 9.606, 20.034], [7.562, 9.616, 18.141], [9.135, 9.267, 13.739], [4.632, 10.031, 17.79], [7.44, 1.914, 18.059], [6.137, 6.485, 14.029]]}, "run_times": ["melt and quench of 2 cells with the learned potential PET-MAD, 64 runs (168 atoms): 2,068 to 5,684 s each on 4 vCPUs (AMD EPYC, Intel Xeon).", "r²SCAN relaxation, 127 runs (168 atoms): 86 to 1,013 s each on 16 vCPUs (AMD EPYC, Intel Xeon).", "HSE06 single point, 4 runs (168 atoms): 453 to 601 s each on 16 vCPUs (AMD EPYC)."]}